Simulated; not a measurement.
{"formula": "NiS3O9", "space_group": "Cc", "property": "surface energy and band edges", "of": {"face": "(1 1 -1)", "terminations": ["half a plane of O, with O at 0.50 Å beneath it as cut", "S, with O at 0.10 Å, half a plane of O at 0.26 Å and O at 1.00 Å beneath it as cut"]}, "method": {"name": "r²SCAN+U (U = 2.4 eV on Ni) on a slab", "program": "dft"}, "notes": ["The cut isn't flat, but goes round some atoms.", "The cut breaks 3.1 Ni–O (2.03 to 2.04 Å) bonds per nm², for the two new faces together.", "The slab's two sides differ, so its energy and stress are their means, and any pair of numbers is in the order of the terminations.", "With a U, the d or f electrons at a face may have several states, and no other was sought.", "The slab is bare and stoichiometric. A learned potential (PET-OMat) chose its cut.", "The remaining notes are on the crystal's structure and ground state.", "In our tests on oxides of divalent Mn or Ni, the gap in r²SCAN with a U was mostly too narrow, by up to 1.8 eV.", "r²SCAN+U can choose the wrong magnetic order, or give one to a crystal that really has none."], "caution": "Some of these results are doubtful; see the notes after them.", "values": {"mean_surface_energy_J_per_m2": null, "ionisation_energy_eV": null, "electron_affinity_eV": null}, "structure": {"cell": {"a": 13.49, "b": 7.14, "c": 9.301, "beta": 126.18}, "sites": [["Ni", "4a", 0, 0.2507, 0], ["S", "4a", 0.1162, 0.435, 0.81], ["S", "4a", 0.2242, -0.034, 0.8054], ["S", "4a", 0.3537, 0.4674, 0.6361], ["O", "4a", 0.0817, 0.2849, 0.6876], ["O", "4a", 0.061, 0.4341, 0.9056], ["O", "4a", 0.1088, 0.3771, 0.2413], ["O", "4a", 0.1651, 0.0857, 0.1205], ["O", "4a", 0.2625, 0.4004, 0.9569], ["O", "4a", 0.2843, 0.3096, 0.6241], ["O", "4a", 0.3558, 0.0635, 0.4207], ["O", "4a", 0.3892, 0.4, 0.277], ["O", "4a", 0.4547, 0.4273, 0.6246]], "relaxed_in": "r²SCAN+U (U = 2.4 eV on Ni)", "starting_structure": "a calculated one from the Alexandria database", "slab": {"atoms": 78, "thickness_A": 16.9, "surface_cell": {"a": 7.63, "b": 8.41, "gamma": 86.2}}}, "ground_state": {"method": "r²SCAN+U", "program": "dft", "energy_above_hull_meV_per_atom": 43, "magnetic_order": "antiferromagnetic"}, "notes_on_the_results": {"notes": ["As cut, the slab has an electric field inside, from a polar cut or from charge that passes between its sides, and it wasn't relaxed. Another termination of this face needn't have one. Such a field tilts a slab's levels, and makes its energy depend on its thickness. So its figures are unreliable, and none is given as a value.", "The remaining notes are on the crystal's structure and ground state.", "The crystal's relaxation moved far from the starting structure."], "on_the_method": {"known_error": "None applies, since it gives no value."}}, "run_times": {"this_property": ["The learned potential PET-OMat, first guess at the structure, which DFT may not use (26 atoms): 16 s on 4 vCPUs (AMD EPYC).", "The learned potential PET-OMat, screening and relaxations of candidate slabs, 6 runs (at most 96 atoms): from 1.8 min (1 face) to 7.5 min (12 faces) on 16 vCPUs, summing to 21 min.", "r²SCAN+U single point, 34 runs (spin-polarised): from 21 s (26 atoms, 36 k-points) to 27 min (130 atoms, 35 k-points, cell with vacuum) on 16 vCPUs, summing to 3.6 h.", "r²SCAN+U single point (26 atoms, 665 k-points, spin-polarised): 13 s on one H100 GPU.", "r²SCAN+U single point (26 atoms, 42 k-points, spin-polarised): 40 s on 4 vCPUs (AMD EPYC).", "r²SCAN+U relaxation in a fixed cell, 4 runs (4 k-points, spin-polarised, cell with vacuum): from 2.3 min (78 atoms, 9 steps) to 20 min (130 atoms, 24 steps) on 16 vCPUs, summing to 29 min.", "r²SCAN+U single point with band energies, 3 runs (spin-polarised): from 22 s (26 atoms, 3×3×3 k-mesh, bands at 1 k-point) to 9.4 min (130 atoms, 6 k-points, bands at 14 k-points, cell with vacuum) on 16 vCPUs (Intel Xeon), summing to 18 min.", "HSE06 single point with band energies (26 atoms, 3×3×3 k-mesh, bands at 3 k-points, spin-polarised): 2.6 min on 16 vCPUs (Intel Xeon).", "HSE06 single point (78 atoms, 4 k-points, spin-polarised, cell with vacuum): 8.4 min on 16 vCPUs (Intel Xeon).", "Together these used 79 vCPU-hours and 13 s of an H100.", "These runs were for 12 cuts of its faces together."]}}